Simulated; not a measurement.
{"formula": "Ba2Ag3AlSn4", "space_group": "P-4m2", "property": "surface energy and work function", "of": {"face": "(1 1 2)", "termination": "AgSn, with Ba2AgAlSn2 at 0.67 Å beneath it as cut"}, "method": {"name": "r²SCAN on a slab", "program": "dft", "known_error": "In our r²SCAN tests, work functions were 0.2 eV too low on average and up to 0.7 (37 faces of 16 crystals), and five elements' mean surface energies within 21% of measurement; compounds' are untested."}, "notes": ["The surface stress is rough: in our test on one face of a metal, it went from 0.8 to 1.9 N/m with the mesh and the thickness.", "The cut breaks 8.7 Ba–Sn (3.60 to 3.86 Å), 6.6 Ag–Sn (2.84 to 2.88 Å), 6.6 Ba–Ag (3.60 to 3.79 Å), 2.2 Ag–Al (3.32 Å), 2.2 Al–Sn (2.84 Å), 2.2 Ba–Al (3.79 Å) and 2.2 Sn–Sn (3.32 Å) bonds per nm², for the two new faces together.", "The slab is bare and stoichiometric. A learned potential (PET-OMat) chose its cut and starting positions, from which r²SCAN relaxed it, with its middle held. A reconstruction may have been missed, and no other thickness was tried.", "The values leave out spin–orbit coupling."], "structure": {"cell": {"a": 4.7, "c": 12.071}, "sites": [["Ba", "2g", 0, 0.5, 0.2464], ["Ag", "1a", 0, 0, 0], ["Ag", "2g", 0, 0.5, 0.638], ["Al", "1b", 0.5, 0.5, 0], ["Sn", "1c", 0.5, 0.5, 0.5], ["Sn", "1d", 0, 0, 0.5], ["Sn", "2g", 0, 0.5, 0.8686]], "relaxed_in": "r²SCAN", "starting_structure": "a calculated one from the Alexandria database", "slab": {"atoms": 40, "thickness_A": 11.6, "surface_cell": {"a": 6.65, "b": 13.78, "gamma": 90.0}}}, "values": {"surface_energy_J_per_m2": 0.64, "work_function_eV": 3.72, "tensile_surface_stress_averaged_over_directions_N_per_m": 0.5, "outer_atoms_move_out_from_slab_middle_A": {"Ag": -0.36, "Sn": 0.13}}, "ground_state": {"method": "r²SCAN", "program": "dft", "energy_above_hull_meV_per_atom": 15, "magnetic_order": "none"}, "run_times": {"this_property": ["The learned potential PET-OMat, first guess at the structure, which DFT may not use (10 atoms): 6 s on 4 vCPUs (AMD EPYC).", "The learned potential PET-OMat, screening and relaxations of candidate slabs, 3 runs (at most 112 atoms): from 25 s (1 face) to 5.3 min (13 faces) on 16 vCPUs, summing to 6.2 min.", "r²SCAN relaxation in a fixed cell, 4 runs (cell with vacuum): from 18 s (10 atoms, 64 k-points, 4 steps) to 3.3 min (40 atoms, 18 k-points, 8 steps) on 16 vCPUs (Intel Xeon), summing to 6.0 min.", "r²SCAN single point, 7 runs: from 12 s (10 atoms, 864 k-points) to 2.2 min (40 atoms, 36 k-points, cell with vacuum) on 16 vCPUs (Intel Xeon), summing to 6.6 min.", "r²SCAN single point (10 atoms, 144 k-points, cell with vacuum): 74 s on 4 vCPUs (Intel Xeon).", "Together these used 5.1 vCPU-hours.", "These runs were for 4 cuts of its faces together."]}}